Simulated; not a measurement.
{"formula": "Sr2SnS3F2", "space_group": "Pnma", "property": "relaxed structure and ground state", "method": {"name": "r²SCANh", "program": "dft", "in_general": "The crystal is relaxed with density functional theory in a plane-wave PAW code, using r²SCANh, a hybrid of r²SCAN with a tenth of exact exchange, with spin. DFT starts from a learned potential's guess (PET-MAD or PET-OMat) where that lies near the starting structure, and from the starting structure too where the guess goes far. A few collinear magnetic orders are tried wherever a moment survives, and the relaxation keeps the starting symmetry unless such an order lowers it. All this is at 0 K, for perfectly ordered crystals, without zero-point energy, spin–orbit coupling, a Hubbard U or long-range dispersion forces. Here r²SCAN relaxes each crystal first and searches its magnetic orders. r²SCANh then relaxes it again on a coarser k-mesh, and its energy is corrected to the usual mesh by the change that r²SCAN shows between the two. That leaves an error of about 2 meV per atom in an insulator, and up to 20 in a metal. Where both functionals give a crystal no moments and a gap of over 0.15 eV, and r²SCAN shows that the coarser mesh displaces its structure, that is corrected in the same way."}, "structure": {"cell": {"a": 5.961, "b": 18.863, "c": 5.971}, "sites": [["Sr", "8d", 0.2469, 0.0729, -0.0024], ["Sn", "4c", 0.3434, 0.25, 0.5733], ["S", "4c", 0.2504, 0.25, -0.0249], ["S", "8d", 0.257, 0.6329, -0.014], ["F", "8d", 0.0008, 0.4997, 0.2525]], "relaxed_in": "r²SCANh", "starting_structure": "a measured one from the Crystallography Open Database", "before_relaxation": {"space_group": "Pnma", "cell": {"a": 5.936, "b": 18.842, "c": 5.949}, "sites": [["Sr", "8d", 0.247, 0.0736, 0.002], ["Sn", "4c", 0.335, 0.25, 0.553], ["S", "4c", 0.245, 0.25, 0.001], ["S", "8d", 0.246, 0.6338, 0.006], ["F", "8d", 0.027, 0.503, 0.232]]}}, "values": {"volume_Å3_per_atom": 20.98, "density_g_per_cm3": 4.24, "formation_energy_eV_per_atom": -2.454, "band_gap_eV": 3.23, "least_direct_gap_eV": 3.23, "magnetic_order": "none"}, "measured": ["Measured at an unlisted temperature: a = 5.936 Å, b = 18.842 Å and c = 5.949 Å (Inorganic Chemistry 45, 917, 2006; COD 4343867). The relaxed volume is 0.9% larger. In the measured cell, the relaxed fractional coordinates put every atom within 0.21 Å of its measured place."], "notes_on_the_results": {"notes": ["Relaxed Sr₂SnS₃F₂: space group Pnma, 32 atoms in the primitive cell, 20.98 Å³ per atom, 4.24 g/cm³", "Neighbours: Sr has 4 F (2 at 2.51, 1 at 2.52 and 1 at 2.53 Å) and 5 S at 3.13 to 3.34 Å [1 more S at 3.88 Å]. Sn has 4 S (2 at 2.35, 1 at 2.44 and 1 at 2.46 Å) [SnS₄, with angles of 99, 103, 110 and 140°]. S1 has 2 Sn at 2.44 and 2.46 Å (96° apart) and 2 Sr at 3.34 Å. S2 has 1 Sn at 2.35 Å and 4 Sr at 3.13 to 3.26 Å. F has 4 Sr (2 at 2.51, 1 at 2.52 and 1 at 2.53 Å). The shortest Sn–Sn distance is 3.65 Å.", "DFT ends in this structure both from the starting structure and from a learned potential's guess. Those two relaxations were in r²SCAN, from whose result r²SCANh went on.", "Formation energy: −2.454 eV per atom, from fcc Sr (space group Fm-3m, ferromagnetic in the lowest state that our search found in r²SCANh, unlike the real metal; the moments lower it by about 15 meV per atom), grey Sn (space group Fd-3m), orthorhombic S₈ (space group Fddd) and F₂ molecules.", "Magnetism: no moments.", "r²SCAN had relaxed the crystal to 21.06 Å³ per atom.", "Band gap (r²SCANh): 3.23 eV, direct, at Γ. On this structure r²SCAN's gap is 2.59 eV, and direct."]}, "run_times": {"this_calculation": ["The learned potential PET-MAD, first guess at the structure, which DFT may not use (32 atoms): 13 s on 4 vCPUs (Intel Xeon).", "r²SCAN single point, 3 runs (32 atoms): from 14 s (12 k-points) to 34 s (16 k-points, spin-polarised) on 4 vCPUs (AMD EPYC), summing to 70 s.", "r²SCAN single point, 2 runs (32 atoms, 80 k-points): 18 s each on 16 vCPUs (AMD EPYC).", "r²SCAN relaxation, 2 runs (32 atoms, 5 steps): 10 s (12 k-points) and 13 s (16 k-points) on 16 vCPUs (AMD EPYC).", "r²SCANh relaxation (32 atoms, 12 k-points, 5 steps): 47 s on 32 vCPUs (AMD EPYC).", "r²SCAN single point with band energies (32 atoms, 16 k-points, bands at 48 k-points): 16 s on 16 vCPUs (AMD EPYC).", "r²SCAN single point with band energies (32 atoms, 16 k-points, bands at 4 k-points): 15 s on 4 vCPUs (AMD EPYC).", "r²SCANh single point with band energies (32 atoms, 18 k-points, bands at 1 k-point): 45 s on 32 vCPUs (AMD EPYC).", "Together these used 76 vCPU-minutes."]}}